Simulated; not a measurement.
{"formula": "CuFeS4", "space_group": "P2/m", "property": "electric field gradients and quadrupole couplings", "method": {"name": "r²SCAN", "program": "dft", "known_error": "In our tests on 74 crystals, none a known magnet or with a U, 83 quadrupole couplings lay typically 10% from the measured ones, but small ones can be far off, and in four salts with nearly degenerate d orbitals Fe's Mössbauer splittings were mostly 1.6 to 3 times too large."}, "notes": ["The gradients are for atoms at rest. Vzz is the tensor's principal value of largest size. A coupling is the size of eQVzz/h, for the isotope's tabulated quadrupole moment Q (Stone, IAEA, INDC(NDS)-0833, 2021). A site's number counts its element's sites in the structure's order.", "The gradients are those of the magnetic state, whose order, uneven filling of the orbitals or slight distortion can give a site a gradient or an asymmetry that the structure's symmetry forbids. Where it makes a site's atoms differ, the largest is given. An NQR line leaves out the hyperfine field of that order, which would split it."], "caution": "Some of these results are doubtful; see the notes after them.", "structure": {"cell": {"a": 4.578, "b": 3.486, "c": 5.607, "beta": 90.16}, "sites": [["Cu", "1a", 0, 0, 0], ["Fe", "1h", 0.5, 0.5, 0.5], ["S", "2m", 0.1977, 0, 0.3987], ["S", "2n", 0.3305, 0.5, 0.8773]], "relaxed_in": "r²SCAN", "starting_structure": "a calculated one from the Open Quantum Materials Database"}, "values": {"sites": {"Cu": {"Vzz_1e21_V_per_m2": 0.54, "asymmetry": 0.84, "Vzz_axis": "at 20° to its shortest bond (to S)", "isotope": "63Cu", "quadrupole_coupling_size_MHz": 2.86, "highest_NQR_line_MHz": 1.59}, "Fe": {"Vzz_1e21_V_per_m2": 1.2, "asymmetry": 0.24}, "S1": {"Vzz_1e21_V_per_m2": 18.4, "asymmetry": 0.04, "isotope": "33S", "quadrupole_coupling_size_MHz": 30.9, "highest_NQR_line_MHz": 15.4}, "S2": {"Vzz_1e21_V_per_m2": 18.3, "asymmetry": 0.06, "isotope": "33S", "quadrupole_coupling_size_MHz": 30.6, "highest_NQR_line_MHz": 15.3}}}, "ground_state": {"method": "r²SCAN", "program": "dft", "energy_above_hull_meV_per_atom": 60, "magnetic_order": "ferromagnetic", "kind_of_order_is_decided_in_this_method": false}, "notes_on_the_results": {"notes": ["By Löwdin's projections, Cu's d orbitals hold 9.66 electrons, and dxy + dx²−y² − (dxz + dyz)/2 − dz² is +0.01, with z along the axis of Vzz. These counts move charge from anions to cations, so they compare only between sites with like neighbours, and to about 0.03 electron. A positive imbalance makes Vzz more positive, but uneven p orbitals, which aren't counted, often outweigh it.", "At Fe, S1 and S2, a coarser mesh of k-points may change the gradient by up to a quarter, or by 0.04 × 10²¹ V/m² where it is small.", "Where the asymmetry is near 1, Vzz's sign and axis say little.", "The remaining notes are on the crystal's structure and ground state.", "The magnetic order is undecided, since the lowest states are too close to rank with confidence. DFT often gives a metal weak moments that the real one lacks, so this one's may not be real."]}, "run_times": {"this_property": ["r²SCAN single point with electric field gradients, 2 runs (6 atoms, spin-polarised): 1.7 min (2,016 k-points) and 3.5 min (4,320 k-points) on 16 vCPUs (AMD EPYC).", "r²SCAN single point (6 atoms, 960 k-points, spin-polarised): 51 s on 16 vCPUs (AMD EPYC).", "Together these used 96 vCPU-minutes."]}}